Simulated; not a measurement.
{"formula": "In3SiF7", "space_group": "Cm", "property": "effective masses", "method": {"name": "r²SCAN+rVV10 without spin–orbit coupling or phonons, as the bare bands' conductivity masses, averaged over each edge's carriers at 300 K", "program": "The DFT code and BoltzTraP2 26.3.1", "known_error": "In our tests against HSE06 with spin–orbit coupling, r²SCAN's mean masses were 8% off for the electrons of 12 semiconductors and 13% off for the holes of nine, which were mostly too light."}, "notes": ["The layers lie in the ab plane.", "A carrier's mass is the harmonic mean over directions.", "The distance to the next band is the least at one k-point, among the states within 0.1 eV of the edge.", "Spin–orbit coupling on its heavy atoms can change the masses markedly.", "Coordinates of k are in the reciprocal axes of the conventional cell.", "The remaining notes are on the crystal's structure and ground state.", "The gap of a halide in r²SCAN+rVV10 is typically 25 to 35% too narrow, by our tests."], "structure": {"cell": {"a": 7.763, "b": 7.684, "c": 6.874, "beta": 116.73}, "sites": [["In", "2a", 0, 0, 0], ["In", "4b", 0.0281, 0.2422, 0.5516], ["Si", "2a", 0.5291, 0, 0.1073], ["F", "2a", 0.0543, 0, 0.3566], ["F", "2a", 0.3946, 0, 0.2496], ["F", "2a", 0.6687, 0, 0.9796], ["F", "4b", 0.1719, 0.3427, 0.2835], ["F", "4b", 0.3864, 0.1563, 0.9444]], "relaxed_in": "r²SCAN+rVV10", "starting_structure": "a calculated one from the Alexandria database"}, "values": {"electron_mass_mₑ": 0.85, "electron_masses_by_direction_mₑ": {"along b": 0.63, "along a": 0.68, "normal to the ab plane": 2.1}, "electron_mass_within_layers_mₑ": 0.65, "electron_density_of_states_mass_mₑ": 1.3, "effective_density_of_conduction_states_at_300_K_per_cm3": 3.9e+19, "conduction_bottom_at": "near k = (0.99, 0, −0.32)", "distance_to_the_next_conduction_band_eV": 0.57, "hole_mass_mₑ": 1.1, "hole_masses_by_direction_mₑ": {"at 2° from c": 0.62, "along b": 1.0, "at 2° from the normal to the bc plane": 13}, "hole_mass_within_layers_mₑ": 1.5, "hole_density_of_states_mass_mₑ": 4.4, "effective_density_of_valence_states_at_300_K_per_cm3": 2.3e+20, "valence_top_at": "near k = (0.32, 0.44, −0.02)", "distance_to_the_next_valence_band_eV": 0.46}, "ground_state": {"method": "r²SCAN+rVV10", "program": "dft", "energy_above_hull_meV_per_atom": 32, "magnetic_order": "none"}, "run_times": {"this_property": ["r²SCAN+rVV10 single point with band energies, 5 runs (11 atoms, 45 k-points): from 12 s (bands at 88 k-points) to 18 s (bands at 273 k-points) on 16 vCPUs (AMD EPYC), summing to 77 s.", "r²SCAN+rVV10 single point with band energies (11 atoms, 45 k-points, bands at 2 k-points): 9 s on 4 vCPUs (AMD EPYC).", "BoltzTraP2, band interpolation and Boltzmann transport (11 atoms, 3 bands, 576 irreducible k-points): 8 s on 4 vCPUs (AMD EPYC).", "Together these used 22 vCPU-minutes."]}}